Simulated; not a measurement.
{"formula": "PdPt9Cu2", "space_group": "P4/mmm", "property": "Bader charges", "method": {"name": "r²SCAN, with Bader's analysis of the density", "program": "our DFT code", "known_error": "In our tests on over 100 crystals, our DFT code's and VASP's mean charges of an element differed by 0.01 e in the median, and by about 0.3 e at most, in perchlorates, where our DFT code's match a calculation with all the electrons."}, "notes": ["Sites are numbered by element in the order of the structure's list, and are given only where an element's atoms differ by 0.05 e or more.", "A Bader charge is not an oxidation state: in a salt it's usually smaller, and in an alloy it also counts how the atoms share the space.", "Our own script averages the atoms' charges, and gives any maximum of the density on a bond between two like atoms of a non-metal or metalloid to those atoms.", "Electrons between the atoms, as in an electride, count as an atom's unless the density has a maximum there.", "The values leave out spin–orbit coupling."], "values": {"mean_charges_e": {"Pd": 0.18, "Pt": -0.13, "Cu": 0.5}, "charges_of_unlike_sites_e": {"Pt1": -0.1, "Pt2": -0.16, "Pt3": -0.14, "Pt4": -0.12}, "mean_basin_volumes_Å3": {"Pd": 13.5, "Pt": 15.9, "Cu": 9.8}}, "structure": {"cell": {"a": 3.875, "c": 11.717}, "sites": [["Pd", "1a", 0, 0, 0], ["Pt", "1c", 0.5, 0.5, 0], ["Pt", "2e", 0, 0.5, 0.5], ["Pt", "2h", 0.5, 0.5, 0.3364], ["Pt", "4i", 0, 0.5, 0.1724], ["Cu", "2g", 0, 0, 0.3357]], "relaxed_in": "r²SCAN", "starting_structure": "a calculated one from the Alexandria database"}, "ground_state": {"method": "r²SCAN", "program": "our DFT code", "energy_above_hull_meV_per_atom": 0, "magnetic_order": "none"}, "run_times": {"this_property": ["Our DFT code, r²SCAN single point with Bader charges (12 atoms, 486 k-points): 48 s on 4 vCPUs (Intel Xeon)."]}}